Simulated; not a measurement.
{"formula": "Na2SrHgBr6", "space_group": "R3", "property": "electric field gradients and quadrupole couplings", "method": {"name": "r²SCAN+rVV10", "program": "dft", "known_error": "These runs use's own PAW data, which differ from the ground state's."}, "notes": ["The gradients are for atoms at rest. Vzz is the tensor's principal value of largest size. A coupling is the size of eQVzz/h, for the isotope's tabulated quadrupole moment Q (Stone, IAEA, INDC(NDS)-0833, 2021). A site's number counts its element's sites in the structure's order.", "Spin–orbit coupling is left out, which can move the gradients at and beside Hg. In our tests it moved some heavy elements' by next to nothing, and Bi's in Bi₂Se₃ by over half.", "We haven't compared a gradient at Hg with measurement, so the known error doesn't cover it.", "The remaining notes are on the crystal's structure and ground state.", "The gap of a halide in r²SCAN+rVV10 is typically 25 to 35% too narrow, by our tests."], "values": {"sites": {"Na1": {"Vzz_1e21_V_per_m2": 0.24, "asymmetry": 0.0, "isotope": "23Na", "quadrupole_coupling_size_MHz": 0.592, "highest_NQR_line_MHz": 0.296}, "Na2": {"Vzz_1e21_V_per_m2": 0.012, "asymmetry": 0.0, "isotope": "23Na", "quadrupole_coupling_size_MHz": 0.03, "highest_NQR_line_MHz": 0.015}, "Sr": {"Vzz_1e21_V_per_m2": 1.05, "asymmetry": 0.0, "isotope": "87Sr", "quadrupole_coupling_size_MHz": 7.76, "highest_NQR_line_MHz": 1.29}, "Hg": {"Vzz_1e21_V_per_m2": 1.48, "asymmetry": 0.0, "Vzz_axis": "along c", "isotope": "201Hg", "quadrupole_coupling_size_MHz": 13.9, "highest_NQR_line_MHz": 6.94}, "Br1": {"Vzz_1e21_V_per_m2": 14.0, "asymmetry": 0.36, "isotope": "79Br", "quadrupole_coupling_size_MHz": 104, "highest_NQR_line_MHz": 53.3}, "Br2": {"Vzz_1e21_V_per_m2": 21.5, "asymmetry": 0.29, "isotope": "79Br", "quadrupole_coupling_size_MHz": 161, "highest_NQR_line_MHz": 81.4}}}, "structure": {"cell": {"a": 7.338, "c": 19.848}, "sites": [["Na", "3a", 0, 0, 0], ["Na", "3a", 0, 0, 0.4978], ["Sr", "3a", 0, 0, 0.1964], ["Hg", "3a", 0, 0, 0.6937], ["Br", "9b", 0.0131, 0.7079, 0.5989], ["Br", "9b", 0.0202, 0.3419, 0.7612]], "relaxed_in": "r²SCAN+rVV10", "starting_structure": "a calculated one from the Alexandria database"}, "ground_state": {"method": "r²SCAN+rVV10", "program": "dft", "energy_above_hull_meV_per_atom": 56, "magnetic_order": "none"}, "run_times": {"this_property": ["r²SCAN+rVV10 single point with electric field gradients (10 atoms, 5×5×5 k-mesh): 29 s on 4 vCPUs (Intel Xeon)."]}}